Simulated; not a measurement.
{"material": "amorphous In₅₅Ga₂₁Sn₁₄W₁₀ oxide", "nominal_atomic_percent": {"Ga": 7.72, "In": 20.22, "O": 63.24, "Sn": 5.15, "W": 3.68}, "how_its_cells_were_made": "The learned potential PET-MAD-S 1.6 cooled 6 melts of about 100 atoms (starting temperature 3100 to 3500 K) at 70 to 200 K/ps, with its pressure corrected to DFT's, to 45% of their starting temperature, and then to 300 K in a few ps. VASP, in r²SCAN+rVV10 without spin, then relaxed each glass's atoms and volume at 0 K. Springs kept the hot anions from pairing. So fast a quench leaves more disorder than a real glass has, and the composition may really crystallise or unmix.", "cell": "Number 1 of 6. One cell's values scatter about the glass's.", "atoms_in_the_cell": {"Ga": 8, "In": 20, "O": 64, "Sn": 5, "W": 4}, "structure": {"method": "A learned potential's quench, last relaxed in r²SCAN+rVV10 by our DFT code.", "cubic_cell_side_angstrom": 11.002, "positions_angstrom": {"Ga": [[6.71, 0.65, 5.64], [6.95, 3.19, 3.92], [4.51, 2.2, 0.03], [9.98, 2.43, 10.46], [7.23, 2.79, 0.7], [1.99, 7.01, 9.34], [7.09, 9.22, 7.75], [10.93, 3.9, 7.61]], "In": [[1.28, 8.0, 5.85], [6.25, 8.32, 4.48], [4.04, 5.49, 4.76], [6.14, 5.75, 2.03], [4.26, 7.61, 7.59], [1.19, 9.17, 2.33], [6.93, 5.75, 6.68], [9.28, 9.3, 5.67], [9.66, 2.22, 5.33], [1.18, 0.62, 7.43], [10.26, 3.63, 2.3], [6.25, 10.86, 2.37], [3.6, 2.65, 3.64], [8.59, 5.41, 10.2], [1.51, 1.38, 1.15], [3.6, 3.65, 7.44], [9.19, 6.08, 4.48], [4.99, 5.2, 10.21], [7.62, 10.87, 10.5], [7.25, 2.7, 8.32]], "O": [[6.46, 1.31, 3.95], [7.79, 4.5, 5.04], [2.15, 7.76, 7.68], [2.26, 10.41, 0.77], [1.65, 4.35, 8.11], [10.31, 4.1, 9.39], [2.15, 9.19, 4.28], [10.76, 5.35, 3.32], [2.86, 1.67, 7.78], [6.58, 10.77, 8.65], [1.77, 7.31, 2.25], [3.95, 0.66, 10.1], [9.39, 6.95, 0.36], [5.3, 2.4, 7.84], [7.85, 1.84, 6.47], [4.2, 5.52, 1.12], [4.99, 9.63, 0.75], [1.5, 5.79, 10.63], [7.54, 8.86, 0.26], [10.73, 2.1, 7.14], [2.64, 4.6, 3.24], [3.71, 6.16, 8.99], [1.09, 10.3, 9.1], [6.04, 3.33, 10.34], [9.99, 9.12, 2.03], [7.24, 9.86, 5.92], [5.34, 6.65, 3.67], [2.11, 6.2, 5.3], [0.37, 2.77, 4.06], [8.35, 1.78, 9.86], [6.74, 5.99, 0.02], [8.92, 8.92, 7.87], [3.49, 3.5, 10.04], [6.07, 1.24, 0.71], [10.4, 1.75, 1.21], [9.63, 10.2, 10.1], [5.18, 3.71, 4.35], [10.45, 7.81, 4.91], [0.8, 1.97, 10.08], [10.97, 9.86, 6.92], [7.77, 4.75, 8.33], [4.97, 9.93, 3.72], [2.87, 8.16, 10.57], [6.33, 7.58, 7.89], [10.5, 4.71, 6.04], [9.47, 0.13, 4.63], [7.82, 7.28, 5.53], [2.73, 3.55, 5.53], [1.15, 3.82, 1.13], [3.12, 0.74, 4.22], [8.09, 6.63, 2.59], [8.9, 3.74, 0.55], [8.15, 0.33, 1.51], [6.68, 3.75, 2.16], [0.07, 7.73, 9.35], [4.45, 8.5, 5.71], [4.16, 9.58, 8.82], [4.99, 0.19, 6.18], [3.45, 2.06, 1.6], [7.43, 9.07, 2.89], [4.85, 5.41, 6.72], [8.81, 2.45, 3.38], [0.67, 0.12, 2.71], [2.67, 10.31, 6.59]], "Sn": [[2.25, 5.6, 1.54], [1.52, 3.86, 10.06], [1.11, 4.54, 4.72], [4.49, 0.52, 8.09], [9.69, 0.47, 2.69]], "W": [[3.62, 9.77, 10.67], [3.55, 10.19, 5.0], [8.57, 8.1, 1.51], [10.57, 9.35, 8.84]]}}, "density": {"method": "The volume that VASP's r²SCAN+rVV10 gave after the learned potential's quench.", "known_error": "It was 4% from the measured density (root mean square) in 45 oxide glasses and dense films.", "g_per_cm3": 6.49}, "thermal_conductivity": {"method": "Calculated by the harmonic theory of Allen and Feldman, in r²SCAN+rVV10 without spin, by our plane-wave PAW DFT code. That relaxed the cell's atoms again at its volume, to 0.003 eV/Å, and found its force constants by perturbation theory, at 500 eV and Γ. They were interpolated to 4×4×4 wavevectors, with the long-ranged forces of the Born charges. A mode's diffusivity sums its couplings to the others by the heat flux, and we gave that sum's delta function a Gaussian's standard deviation of 1 meV, which is four spacings of the lower half of the modes. The modes have Bose–Einstein statistics, and the structure is frozen at every temperature. Anharmonicity, the long free paths of sound waves, any electrons' heat and a film's interfaces are left out.", "known_error": "It usually reads low, and it failed its check on films. For about 55 bulk oxide glasses at room temperature, it gave a median 0.8 of the measured value, and 0.65 to 1.1 for eight in ten. About a quarter of those were measured as diffusivities, which we multiplied by our own heat capacities. For 19 oxide and nitride films the median was 0.8 too, but that range was 0.5 to 1.6, and it predicted the changes between one laboratory's films no better than assuming none. In–Zn and In–Ga–Zn oxides read 0.45 to 0.75, and no oxide of Hf or Zr could be checked. Other temperatures are nearly unchecked, and the cold values can be much lower still, as Si₃N₄'s was at 100 K.", "at_300_k_w_per_m_k": 0.721, "along_x_y_and_z_at_300_k_w_per_m_k": [0.784, 0.662, 0.718], "by_temperature_w_per_m_k": {"100 K": 0.414, "150 K": 0.536, "200 K": 0.62, "250 K": 0.679, "300 K": 0.721, "400 K": 0.773, "500 K": 0.802, "600 K": 0.82}}, "dielectric_response": {"method": "Perturbation theory in r²SCAN+rVV10 by our DFT code, on a shifted 2×2×2 mesh, with the ions' part from the harmonic modes at Γ. One soft mode can dominate that part in a cell.", "known_error": "These weren't themselves checked against measurements. In 356 oxide cells both constants were a median 2% above those of a method in VASP, whose static constant erred by about 25% against measured oxides. That one was 1.6 to 1.8 times too high for five of nine films with much La or Zr, and only 0.4 to 0.6 of the four highest measured constants, those of Nb₂O₅, SrTa₂O₆, LaLuO₃ and a bismuth borate.", "electronic_dielectric_constant": 4.18, "static_dielectric_constant": 24.6, "mean_born_charges_e": {"Ga": 3.06, "In": 3.36, "O": -2.1, "Sn": 4.03, "W": 5.64}}, "notes_on_the_results": {"remarks": ["1 of the 6 melts showed Bragg peaks at first, and ended amorphous only when cooled again, faster."]}, "run_times": ["r²SCAN+rVV10 relaxation, perturbation theory with a field and Allen–Feldman sums in our DFT code (101 atoms): 729 s on 16 vCPUs (AMD EPYC)."]}